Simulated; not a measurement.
{"formula": "TlFe2PdBr8", "space_group": "Cm", "property": "electric field gradients and quadrupole couplings", "method": {"name": "r²SCAN+U+rVV10 (U = 2.5 eV on Fe)", "program": "dft", "known_error": "In our tests on 74 crystals, none a known magnet or with a U, 83 quadrupole couplings lay typically 10% from the measured ones, but small ones can be far off, and in four salts with nearly degenerate d orbitals Fe's Mössbauer splittings were mostly 1.6 to 3 times too large."}, "notes": ["The gradients are for atoms at rest. Vzz is the tensor's principal value of largest size. A coupling is the size of eQVzz/h, for the isotope's tabulated quadrupole moment Q (Stone, IAEA, INDC(NDS)-0833, 2021). A site's number counts its element's sites in the structure's order.", "Spin–orbit coupling is left out, which can move the gradients at and beside Tl. In our tests it moved some heavy elements' by next to nothing, and Bi's in Bi₂Se₃ by over half.", "We haven't compared a gradient at Tl with measurement, so the known error doesn't cover it.", "The gradients are those of the magnetic state, whose order, uneven filling of the orbitals or slight distortion can give a site a gradient or an asymmetry that the structure's symmetry forbids. Where it makes a site's atoms differ, the largest is given. An NQR line leaves out the hyperfine field of that order, which would split it.", "The remaining notes are on the crystal's structure and ground state.", "r²SCAN+U+rVV10 can choose the wrong magnetic order, or give one to a crystal that really has none.", "With a U, an order of the d orbitals can distort a crystal far more than it really does."], "caution": "Some of these results are doubtful; see the notes after them.", "values": {"sites": {"Tl": {"Vzz_1e21_V_per_m2": -10.5, "asymmetry": 0.06}, "Fe1": {"Vzz_1e21_V_per_m2": 14.5, "asymmetry": 0.65}, "Fe2": {"Vzz_1e21_V_per_m2": -3.28, "asymmetry": 0.53}, "Pd": {"Vzz_1e21_V_per_m2": null}, "Br1": {"Vzz_1e21_V_per_m2": -27.6, "asymmetry": 0.92, "Vzz_axis": "along b", "isotope": "79Br", "quadrupole_coupling_size_MHz": 206, "highest_NQR_line_MHz": 117}, "Br2": {"Vzz_1e21_V_per_m2": 18.5, "asymmetry": 0.29, "Vzz_axis": "towards a neighbouring Fe", "isotope": "79Br", "quadrupole_coupling_size_MHz": 138, "highest_NQR_line_MHz": 69.9}, "Br3": {"Vzz_1e21_V_per_m2": 21.8, "asymmetry": 0.02, "Vzz_axis": "towards a neighbouring Fe", "isotope": "79Br", "quadrupole_coupling_size_MHz": 163, "highest_NQR_line_MHz": 81.5}, "Br4": {"Vzz_1e21_V_per_m2": 27.2, "asymmetry": 0.84, "Vzz_axis": "at 34° to its shortest bond (to Fe)", "isotope": "79Br", "quadrupole_coupling_size_MHz": 203, "highest_NQR_line_MHz": 113}, "Br5": {"Vzz_1e21_V_per_m2": 25.7, "asymmetry": 0.61, "Vzz_axis": "at 43° to its shortest bond (to Fe)", "isotope": "79Br", "quadrupole_coupling_size_MHz": 192, "highest_NQR_line_MHz": 102}, "Br6": {"Vzz_1e21_V_per_m2": 27.6, "asymmetry": 0.57, "Vzz_axis": "at 29° to its shortest bond (to Fe)", "isotope": "79Br", "quadrupole_coupling_size_MHz": 206, "highest_NQR_line_MHz": 108}}}, "structure": {"cell": {"a": 10.63, "b": 7.424, "c": 9.281, "beta": 98.05}, "sites": [["Tl", "2a", 0, 0, 0], ["Fe", "2a", 0.3513, 0, 0.7277], ["Fe", "2a", 0.5893, 0, 0.3005], ["Pd", "2a", 0.9798, 0, 0.5137], ["Br", "2a", 0.2198, 0, 0.4924], ["Br", "2a", 0.2971, 0, 0.9695], ["Br", "2a", 0.6694, 0, 0.0797], ["Br", "2a", 0.7343, 0, 0.5174], ["Br", "4b", 0.0088, 0.2472, 0.7177], ["Br", "4b", 0.4506, 0.2519, 0.3052]], "relaxed_in": "r²SCAN+U+rVV10 (U = 2.5 eV on Fe)", "starting_structure": "a calculated one from the Alexandria database"}, "ground_state": {"method": "r²SCAN+U+rVV10", "program": "dft", "energy_above_hull_meV_per_atom": 98, "magnetic_order": "ferrimagnetic"}, "notes_on_the_results": {"notes": ["In 10²¹ V/m², Vzz comes out as −1.98 (asymmetry 0.51) at Pd. That isn't given as a value, since it's what is left of large parts that cancel, on which our codes have disagreed.", "By Löwdin's projections, Br1's p orbital along the axis of Vzz holds 1.96 electrons, and the two across it 1.75 each on average; Br4's p orbital along the axis of Vzz holds 1.66 electrons, and the two across it 1.87 each on average; Br6's p orbital along the axis of Vzz holds 1.66 electrons, and the two across it 1.86 each on average. These counts move charge from anions to cations, so they compare only between sites with like neighbours, and to about 0.03 electron. In our tests such counts followed large changes of a gradient, but not always those of about 10%.", "Where the asymmetry is near 1, Vzz's sign and axis say little.", "The remaining notes are on the crystal's structure and ground state.", "The crystal's relaxation began in space group C2/m with 12 atoms in the primitive cell, and didn't keep that symmetry.", "The electrons with a U may settle in several states, and this is the lowest that a search found in this cell.", "The crystal has moments on Pd, which has no U, and in our tests on such compounds the gap in r²SCAN+U+rVV10 was typically a third of HSE06's."]}, "run_times": {"this_property": ["r²SCAN+U+rVV10 single point with electric field gradients (12 atoms, 120 k-points, spin-polarised): 35 s on 16 vCPUs (AMD EPYC).", "r²SCAN+U+rVV10 single point (12 atoms, 120 k-points, spin-polarised): 2.0 min on 16 vCPUs (Intel Xeon).", "Together these used 41 vCPU-minutes."]}}